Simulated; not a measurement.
{"stack": "amorphous Al₂O₃ on amorphous Si₃N₄", "model": "The clean cell has 256 atoms and is 11.0 × 11.0 Å in the plane. It repeats 12 Å of amorphous Si₃N₄ and 11 Å of amorphous Al₂O₃, with no vacuum. The periodic stack has 12 Å of amorphous Si₃N₄ and 11 Å of amorphous Al₂O₃, with two abrupt interfaces and no hydrogen. Both glasses were melted and quenched together, with walls to keep their atoms from mixing, on the learned potential NEP89, and then annealed on the learned potential PET-MAD, while a restraint kept the layers from polarising along the normal. This one was chosen from 8 that r²SCAN relaxed, by their energies, gaps, built-in fields and odd coordinations. r²SCAN aged it by keeping whichever of 280 local disturbances lowered it, and relaxed its atoms and its period at a fixed area. It keeps a mean in-plane compression of 3 GPa, the interfaces' own included. The disorder of so small a cell leaves a built-in field of about 0.4 V/nm in the amorphous Si₃N₄ and 0.8 V/nm in the amorphous Al₂O₃, in r²SCAN. It is one model of many possible local structures. Its offsets depend much on the model, and shouldn't be taken for a real stack's. It puts Al₂O₃'s conduction edge over 1 eV under Si₃N₄'s, where this study's stacks of each on Si imply about 0.3 eV.", "method": "Plane-wave PAW DFT, with waves that fade out about a cutoff of 510 eV and end at 561, the one k-point (¼, ¼, ¼) and 0.01 eV of Gaussian smearing. The meta-GGA r²SCAN and the screened hybrid HSE06 each relaxed all the atoms, at a fixed lattice. A layer's band edges are calculated apart, in the same functional on a k-mesh, and lined up by the potential at its inner atoms. They are the bulk material's, and lack a thin layer's confinement, though a monolayer's are those of the lone sheet. A crystal's have r²SCAN's shift from spin–orbit coupling, which nothing else has, and a glass's lie in the tails of its bands. The edges of amorphous Si₃N₄ are the mean highest filled and lowest empty levels of 6 bulk cells of about 110 atoms, less any on an atom that lacks a bond. They lie in its bands' tails, lack spin–orbit coupling, and in HSE06 scatter by 0.19 and 0.12 eV. Learned potentials quenched those cells, which were picked from more for a low energy and a wide gap, and DFT relaxed them. The edges of amorphous Al₂O₃ are the mean highest filled and lowest empty levels of 6 bulk cells of about 110 atoms. They lie in its bands' tails, lack spin–orbit coupling, and in HSE06 scatter by 0.16 and 0.10 eV. Learned potentials quenched those cells, which were picked from more for a low energy and a wide gap, and DFT relaxed them.", "known_errors": "Against 36 measured valence offsets at insulators, HSE06 was 0.73 eV off on average (36% of their size), mostly too low. That missed our marks, but beat predicting no change between like cases. Against 21 measured barriers for electrons, counted from either edge of the channel, HSE06 was 0.62 eV off on average (19% of their size). That missed our marks, but beat predicting no change between like cases. Laboratories differ by over 1 eV on several of these pairs, and many samples have an interlayer that these stacks lack. This stack's HSE06 barrier for electrons from amorphous Si₃N₄ into amorphous Al₂O₃, as a mean over its interfaces, is 1.60 eV (29% of the latter layer's calculated gap) under the difference of their measured barriers on Si, and has the opposite sign, so which side's band edge is the higher is probably wrong here. At the nitride's K centre (a dangling bond on Si with three N behind it), HSE06 had the neutral's spin on that Si, as measured, at 6 of 6 sites, and the measured negative U at 2 of 6 sites (with no value at 1). The mean of its two levels was 1.22 eV too low (27% of the gap). This is no independent check. So small an interface with a glass has a dipole of its own: over the unstrained models of SiO₂ on Si(001), HSE06's barrier for holes runs from 3.4 to 4.1 eV, a range of 18%.", "band_offsets": [{"at": "interface 1, amorphous Si₃N₄ under amorphous Al₂O₃", "from": "amorphous Si₃N₄", "into": "amorphous Al₂O₃", "barrier for holes, eV": {"HSE06": 2.63, "HISS": 2.81, "TASK": 2.56, "r²SCAN": 2.41}, "barrier for electrons, eV": {"HSE06": -1.64, "HISS": -1.58, "TASK": -0.96, "r²SCAN": -1.59}}, {"at": "interface 2, amorphous Si₃N₄ over amorphous Al₂O₃", "from": "amorphous Si₃N₄", "into": "amorphous Al₂O₃", "barrier for holes, eV": {"HSE06": 2.14, "HISS": 2.35, "TASK": 2.1, "r²SCAN": 1.92}, "barrier for electrons, eV": {"HSE06": -1.15, "HISS": -1.12, "TASK": -0.49, "r²SCAN": -1.1}}], "layers": [{"material": "amorphous Si₃N₄", "heights_angstrom": [0.0, 11.5], "bulk_gap_eV": {"HSE06": 4.44, "HISS": 5.27, "TASK": 4.51, "r²SCAN": 3.55}, "HSE06's slope of an electron's energy along z, eV/nm, by a fit that is drawn towards zero where the sites scatter": -0.04}, {"material": "amorphous Al₂O₃", "heights_angstrom": [11.5, 22.6], "bulk_gap_eV": {"HSE06": 5.44, "HISS": 6.51, "TASK": 6.12, "r²SCAN": 4.37}, "HSE06's slope of an electron's energy along z, eV/nm, by a fit that is drawn towards zero where the sites scatter": 0.48}], "this_cell's_own_gap_at_its_k_point_eV": {"HSE06": 3.82, "HISS": 4.65, "TASK": 4.44, "r²SCAN": 2.96}, "structure_in_HSE06": {"lattice_angstrom": [[11.0, 0.0, 0.0], [0.0, 11.0, 0.0], [0.0, 0.0, 22.616]], "symbols": ["Si", "Si", "Si", "Si", "Si", "Si", "Si", "Si", "Si", "Si", "Si", "Si", "Si", "Si", "Si", "Si", "Si", "Si", "Si", "Si", "Si", "Si", "Si", "Si", "Si", "Si", "Si", "Si", "Si", "Si", "Si", "Si", "Si", "Si", "Si", "Si", "Si", "Si", "Si", "Si", "Si", "Si", "Si", "Si", "Si", "Si", "Si", "Si", "Si", "Si", "Si", "Si", "Si", "Si", "N", "N", "N", "N", "N", "N", "N", "N", "N", "N", "N", "N", "N", "N", "N", "N", "N", "N", "N", "N", "N", "N", "N", "N", "N", "N", "N", "N", "N", "N", "N", "N", "N", "N", "N", "N", "N", "N", "N", "N", "N", "N", "N", "N", "N", "N", "N", "N", "N", "N", "N", "N", "N", "N", "N", "N", "N", "N", "N", "N", "N", "N", "N", "N", "N", "N", "N", "N", "N", "N", "N", "N", "Al", "Al", "Al", "Al", "Al", "Al", "Al", "Al", "Al", "Al", "Al", "Al", "Al", "Al", "Al", "Al", "Al", "Al", "Al", "Al", "Al", "Al", "Al", "Al", "Al", "Al", "Al", "Al", "Al", "Al", "Al", "Al", "Al", "Al", "Al", "Al", "Al", "Al", "Al", "Al", "Al", "Al", "Al", "Al", "Al", "Al", "Al", "Al", "Al", "Al", "Al", "Al", "O", "O", "O", "O", "O", "O", "O", "O", "O", "O", "O", "O", "O", "O", "O", "O", "O", "O", "O", "O", "O", "O", "O", "O", "O", "O", "O", "O", "O", "O", "O", "O", "O", "O", "O", "O", "O", "O", "O", "O", "O", "O", "O", "O", "O", "O", "O", "O", "O", "O", "O", "O", "O", "O", "O", "O", "O", "O", "O", "O", "O", "O", "O", "O", "O", "O", "O", "O", "O", "O", "O", "O", "O", "O", "O", "O", "O", "O"], "positions_angstrom": [[10.04, 2.17, 7.17], [0.79, 3.25, 22.57], [8.37, 10.7, 7.54], [10.17, 8.86, 8.62], [3.17, 1.74, 1.07], [0.71, 3.57, 4.97], [9.7, 10.13, 3.59], [1.34, 0.84, 4.05], [5.1, 5.46, 3.17], [4.89, 0.4, 3.04], [9.84, 1.6, 11.56], [7.67, 5.74, 10.9], [0.3, 0.65, 1.51], [2.72, 10.5, 5.59], [3.37, 2.94, 3.71], [3.26, 3.43, 9.59], [3.19, 9.29, 3.46], [8.39, 10.33, 10.43], [8.64, 7.49, 2.62], [4.56, 8.0, 8.24], [3.53, 0.83, 8.22], [6.27, 1.12, 8.82], [10.14, 5.82, 4.69], [3.3, 7.31, 1.41], [8.14, 4.74, 2.66], [9.33, 7.98, 5.59], [6.0, 4.2, 0.76], [7.24, 6.44, 4.71], [0.3, 10.05, 10.95], [1.19, 1.54, 9.68], [10.88, 10.42, 6.35], [7.5, 10.7, 1.99], [7.22, 0.44, 4.97], [0.17, 6.51, 7.57], [7.18, 2.91, 6.81], [10.59, 6.03, 9.95], [2.95, 7.83, 6.48], [4.89, 1.4, 5.89], [5.2, 5.53, 6.41], [4.59, 10.85, 10.94], [5.84, 1.14, 0.23], [0.88, 3.92, 8.13], [2.94, 5.84, 8.24], [7.18, 8.67, 7.08], [5.85, 8.34, 2.53], [3.17, 3.44, 6.69], [8.29, 3.25, 9.48], [6.04, 4.07, 9.03], [6.2, 8.44, 10.29], [3.15, 4.61, 1.28], [1.83, 9.65, 8.63], [8.86, 3.11, 4.44], [10.14, 8.88, 0.71], [0.87, 6.19, 0.14], [10.04, 9.5, 5.16], [6.28, 4.38, 7.26], [7.68, 2.19, 5.29], [10.73, 1.92, 0.41], [8.79, 9.0, 7.67], [10.67, 7.37, 8.97], [2.2, 6.03, 1.18], [1.68, 2.51, 3.97], [9.46, 7.21, 4.05], [3.83, 6.88, 9.39], [1.61, 9.15, 10.26], [4.67, 4.31, 10.0], [4.7, 9.11, 10.84], [2.15, 4.6, 9.07], [0.26, 2.38, 8.47], [4.77, 0.48, 9.37], [6.7, 2.56, 9.57], [9.92, 9.8, 9.97], [8.77, 6.04, 1.66], [7.21, 10.31, 6.34], [2.29, 3.22, 0.78], [2.05, 0.32, 8.82], [8.42, 4.97, 4.45], [3.19, 8.98, 7.83], [3.82, 0.29, 6.62], [3.68, 4.48, 2.97], [4.19, 1.2, 22.4], [7.48, 9.05, 11.2], [0.45, 9.42, 7.62], [7.5, 4.82, 9.58], [6.43, 4.66, 2.34], [0.12, 10.23, 0.44], [5.68, 0.44, 12.12], [10.25, 6.69, 6.21], [4.83, 9.59, 3.12], [2.48, 8.68, 2.02], [6.05, 1.64, 7.18], [10.92, 0.32, 3.14], [1.85, 6.73, 7.24], [1.97, 0.61, 1.33], [10.23, 2.8, 5.49], [8.09, 10.78, 3.64], [6.61, 2.68, 0.22], [4.02, 2.79, 5.34], [2.34, 2.45, 10.63], [2.75, 8.8, 5.12], [0.36, 4.93, 4.13], [8.62, 2.88, 7.82], [4.53, 4.85, 0.27], [1.5, 3.73, 6.51], [3.49, 2.53, 8.12], [9.5, 8.99, 2.26], [3.79, 4.96, 7.05], [9.35, 3.08, 10.82], [9.75, 0.51, 7.04], [7.62, 0.05, 9.04], [6.07, 0.57, 1.81], [4.63, 7.24, 6.72], [1.17, 0.24, 5.68], [4.04, 1.87, 2.54], [8.66, 0.44, 11.67], [5.61, 0.72, 4.55], [7.63, 7.48, 6.0], [7.08, 7.48, 3.35], [5.7, 5.64, 4.79], [10.7, 5.07, 8.47], [2.85, 10.95, 3.89], [4.69, 7.0, 2.39], [6.18, 8.43, 8.56], [8.83, 3.16, 2.68], [0.28, 0.84, 10.97], [6.9, 9.13, 1.39], [1.98, 3.93, 16.69], [5.42, 10.1, 18.63], [4.57, 5.81, 11.03], [0.16, 6.29, 17.19], [7.06, 9.24, 22.18], [0.88, 8.2, 15.02], [4.74, 10.24, 13.38], [6.49, 5.5, 13.82], [0.94, 5.8, 12.77], [7.22, 3.4, 21.22], [1.0, 0.54, 15.05], [5.35, 1.75, 13.43], [1.27, 7.82, 19.86], [9.18, 5.77, 19.38], [8.8, 2.37, 0.96], [9.21, 8.18, 20.6], [9.23, 4.01, 12.41], [3.66, 6.22, 19.3], [4.31, 7.25, 13.47], [8.2, 8.96, 18.22], [4.01, 3.37, 19.66], [6.62, 1.31, 17.29], [7.36, 0.31, 12.89], [9.94, 9.73, 13.71], [1.09, 4.81, 19.92], [4.1, 8.71, 21.17], [4.95, 3.47, 16.5], [9.91, 0.81, 17.36], [10.97, 10.29, 19.28], [3.68, 4.41, 13.94], [4.26, 0.26, 16.2], [7.47, 10.27, 15.56], [10.07, 3.57, 16.65], [5.84, 6.97, 18.23], [0.63, 3.37, 13.91], [8.71, 5.49, 22.53], [1.47, 1.91, 19.42], [7.9, 0.29, 20.3], [10.94, 0.51, 21.7], [2.33, 9.72, 17.27], [8.8, 1.71, 14.84], [7.3, 8.47, 12.98], [2.01, 9.9, 0.75], [6.31, 4.33, 18.75], [9.21, 3.15, 19.52], [7.47, 4.58, 16.19], [2.65, 1.76, 12.31], [3.1, 6.76, 16.24], [5.33, 6.34, 21.85], [3.33, 0.35, 20.96], [8.82, 7.43, 15.4], [3.07, 8.12, 10.69], [1.43, 1.71, 13.71], [3.26, 0.11, 11.93], [2.94, 4.79, 19.98], [8.61, 0.56, 1.11], [0.48, 0.81, 18.36], [8.0, 9.45, 20.08], [0.81, 6.44, 18.8], [3.94, 8.86, 13.91], [0.56, 3.57, 15.69], [3.99, 2.77, 13.09], [4.88, 1.76, 16.88], [5.91, 8.1, 21.47], [8.87, 8.78, 22.28], [0.72, 5.92, 11.07], [1.13, 6.31, 21.15], [6.84, 5.27, 22.21], [6.3, 6.75, 10.84], [5.37, 6.16, 19.84], [9.59, 2.49, 17.97], [6.71, 0.39, 18.84], [4.52, 10.17, 20.16], [3.08, 7.72, 19.99], [1.03, 3.14, 20.91], [7.91, 4.47, 19.6], [9.79, 0.26, 20.45], [8.75, 3.42, 15.49], [5.96, 4.29, 15.16], [0.11, 4.73, 0.23], [4.55, 4.15, 18.1], [10.34, 4.47, 19.77], [6.75, 0.06, 21.79], [2.88, 9.77, 21.89], [9.08, 6.45, 21.09], [3.92, 7.45, 22.49], [10.99, 9.59, 12.42], [4.15, 6.82, 17.65], [4.48, 0.58, 14.48], [10.86, 8.78, 20.4], [9.22, 6.18, 10.93], [8.1, 8.78, 16.33], [1.4, 0.53, 20.7], [10.57, 4.71, 13.26], [8.88, 8.27, 13.81], [6.79, 5.67, 17.57], [6.36, 8.61, 18.3], [4.96, 5.18, 12.81], [1.33, 9.27, 18.6], [3.39, 3.69, 15.66], [10.53, 7.4, 15.96], [10.5, 1.26, 15.71], [0.28, 9.86, 14.89], [6.62, 9.85, 13.89], [2.34, 0.13, 16.11], [2.2, 8.28, 16.2], [8.96, 7.44, 18.82], [6.17, 7.25, 13.48], [9.56, 10.19, 18.06], [8.75, 10.91, 14.25], [6.82, 3.19, 17.36], [1.5, 3.42, 18.31], [3.44, 6.91, 11.94], [8.11, 2.08, 20.36], [9.82, 2.33, 13.18], [7.08, 1.78, 13.92], [3.26, 1.8, 19.7], [5.7, 3.43, 20.19], [6.03, 10.69, 16.44], [8.16, 0.87, 16.43], [8.79, 3.74, 22.28], [3.82, 6.17, 14.78], [3.98, 10.12, 17.59], [0.01, 7.52, 0.5], [1.99, 4.45, 13.35], [7.86, 5.97, 15.09], [1.75, 5.69, 16.59], [7.67, 4.98, 12.44], [9.78, 5.19, 17.34], [1.13, 7.19, 13.72]]}, "run_times": ["r²SCAN relaxation (256 atoms): 40 s on 16 vCPUs (AMD EPYC).", "r²SCAN single point with a search for lower states in the DFT code (256 atoms): 75 s on 16 vCPUs (AMD EPYC).", "HSE06 relaxation (256 atoms): 243 s on 16 vCPUs (AMD EPYC).", "HSE06 single point with a search for lower states in the DFT code (256 atoms): 25 s on one H200.", "HISS single point with a search for lower states in the DFT code (256 atoms): 45 s on one H200.", "TASK single point with a search for lower states in the DFT code (256 atoms): 76 s on 16 vCPUs (AMD EPYC)."]}